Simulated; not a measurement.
{"series": "Wet etching by water, with 3 further water molecules: Si(OH)₃ bound to a metal through O", "what_changes": "the group that leaves", "about": "These values are gathered from the members' own records, and the series may have further members that aren't given here. A pair of members is compared in the methods that have both. The methods disagree on it if two put it in opposite orders, each by more than any stated margin, and it's otherwise too close to tell if one is within that margin. Signs are counted likewise. A percentage is null where the mean size is within the margin. Agreement between methods doesn't show that they're right.", "quantities": [{"quantity": "the free-energy barrier at 25 °C, in kJ/mol, as the largest rise from the separate reactants, their complex or an intermediate", "methods_and_checks": ["Each cluster is a free molecule, whose name gives the bond that breaks after a dash, or as atoms 1 and 2 of its SMILES, and one step's rate isn't a film's etch rate. The functionals' values are def2-TZVPD single points by PySCF 2.15.1, in SMD water unless another continuum is named, on B3LYP-D4's structures, which a learned potential proposed, and with B3LYP-D4's vibrations. Any CCSD(T) is Psi4 1.11's DLPNO, with MP2's correction to the basis limit and ωB97M-V's solvation. The separate reactants are the cluster alone, and the etchant with its waters, each at 1 mol/L but for water, which is pure. Every method's barrier is along the path whose top is the lowest found by ωB97M-V, though it may start from a minimum beside that path, and every method's highest free energy is on that same path, which needn't be the lowest by the other methods. These calculations missed their check against measurements. ωB97M-V's barriers are 13 kJ/mol (17%) off on average for molecules in water, and order 49 of 53 clearly different pairs rightly, but its differences are about as far off as the measured ones are large. Against films' etch rates it's 27 kJ/mol (30%) off for Si, Ge and their compounds, and 44 (54%) too low for metals' oxides. It orders only 24 of 35 clear pairs of films rightly, and wrongly makes nitride faster than silica in dilute HF, and Ge slower than Si in H₂O₂.", "A metal starts with at most four neighbours here, fewer than it has in many solids, and so may react far more easily than its film. Its levels include its uptake of water, which is taken to be fast, so they aren't like for like with a nonmetal's. It can take up only the case's own few waters, which it shares with any second metal, so it may still have too few."], "members": [{"member": "Si(OH)₃–OAl(OH)₂(H₂O)", "note": "Associative.", "ωB97M-V": 70.8, "PBE0-D3(BJ)": 79.8, "r²SCAN-D4": 73.8, "LC-ωPBE-D3(BJ)": 74.0, "ωB97M-V in C-PCM": 76.5}, {"member": "Si(OH)₃–OAl(OH)₃⁻", "note": "Associative.", "ωB97M-V": 109.8, "PBE0-D3(BJ)": 109.7, "r²SCAN-D4": 103.9, "LC-ωPBE-D3(BJ)": 107.1, "ωB97M-V in C-PCM": 114.9}, {"member": "Si(OH)₃–OGa(OH)₂(H₂O)", "note": "Associative.", "ωB97M-V": 77.5, "PBE0-D3(BJ)": 81.1, "r²SCAN-D4": 74.3, "LC-ωPBE-D3(BJ)": 75.2, "ωB97M-V in C-PCM": 78.4}, {"member": "Si(OH)₃–OTi(OH)₃", "note": "Associative.", "ωB97M-V": 62.0, "PBE0-D3(BJ)": 69.3, "r²SCAN-D4": 65.7, "LC-ωPBE-D3(BJ)": 60.5, "ωB97M-V in C-PCM": 70.3}, {"member": "Si(OH)₃–OZr(OH)₃", "note": "Associative.", "ωB97M-V": 77.7, "PBE0-D3(BJ)": 78.7, "r²SCAN-D4": 71.4, "LC-ωPBE-D3(BJ)": 74.4, "ωB97M-V in C-PCM": 89.3}, {"member": "Si(OH)₃–OHf(OH)₃", "note": "Associative.", "ωB97M-V": 74.9, "PBE0-D3(BJ)": 76.6, "r²SCAN-D4": 70.4, "LC-ωPBE-D3(BJ)": 72.1, "ωB97M-V in C-PCM": 80.0}, {"member": "Si(OH)₃–OSn(OH)₃", "note": "Associative.", "ωB97M-V": 58.4, "PBE0-D3(BJ)": 65.1, "r²SCAN-D4": 61.6, "LC-ωPBE-D3(BJ)": 61.0, "ωB97M-V in C-PCM": 64.2}], "agreement": {"margin": 4.0, "all methods": {"on_each_member's_sign": {"agree": 7, "disagree": 0}, "on_each_pair's_order": {"agree": 14, "disagree": 0, "too_close_to_tell": 7}}, "PBE0-D3(BJ) against ωB97M-V": {"on_each_member's_sign": {"agree": 7, "disagree": 0}, "on_each_pair's_order": {"agree": 14, "disagree": 0, "too_close_to_tell": 7}, "mean_difference": 4.17, "mean_absolute_difference_as_percent_of_the_mean_size": 5.5, "mean_absolute_difference_in_changes_between_members_as_percent_of_their_mean_size": 23.3}, "r²SCAN-D4 against ωB97M-V": {"on_each_member's_sign": {"agree": 7, "disagree": 0}, "on_each_pair's_order": {"agree": 14, "disagree": 0, "too_close_to_tell": 7}, "mean_difference": -1.43, "mean_absolute_difference_as_percent_of_the_mean_size": 5.6, "mean_absolute_difference_in_changes_between_members_as_percent_of_their_mean_size": 29.0}, "LC-ωPBE-D3(BJ) against ωB97M-V": {"on_each_member's_sign": {"agree": 7, "disagree": 0}, "on_each_pair's_order": {"agree": 14, "disagree": 0, "too_close_to_tell": 7}, "mean_difference": -0.971, "mean_absolute_difference_as_percent_of_the_mean_size": 3.5, "mean_absolute_difference_in_changes_between_members_as_percent_of_their_mean_size": 16.4}, "ωB97M-V in C-PCM against ωB97M-V": {"on_each_member's_sign": {"agree": 7, "disagree": 0}, "on_each_pair's_order": {"agree": 15, "disagree": 0, "too_close_to_tell": 6}, "mean_difference": 6.07, "mean_absolute_difference_as_percent_of_the_mean_size": 8.0, "mean_absolute_difference_in_changes_between_members_as_percent_of_their_mean_size": 20.4}}}, {"quantity": "the path's highest free energy above the separate reactants at 25 °C, in kJ/mol", "methods_and_checks": ["Each cluster is a free molecule, whose name gives the bond that breaks after a dash, or as atoms 1 and 2 of its SMILES, and one step's rate isn't a film's etch rate. The functionals' values are def2-TZVPD single points by PySCF 2.15.1, in SMD water unless another continuum is named, on B3LYP-D4's structures, which a learned potential proposed, and with B3LYP-D4's vibrations. Any CCSD(T) is Psi4 1.11's DLPNO, with MP2's correction to the basis limit and ωB97M-V's solvation. The separate reactants are the cluster alone, and the etchant with its waters, each at 1 mol/L but for water, which is pure. Every method's barrier is along the path whose top is the lowest found by ωB97M-V, though it may start from a minimum beside that path, and every method's highest free energy is on that same path, which needn't be the lowest by the other methods. These calculations missed their check against measurements. ωB97M-V's barriers are 13 kJ/mol (17%) off on average for molecules in water, and order 49 of 53 clearly different pairs rightly, but its differences are about as far off as the measured ones are large. Against films' etch rates it's 27 kJ/mol (30%) off for Si, Ge and their compounds, and 44 (54%) too low for metals' oxides. It orders only 24 of 35 clear pairs of films rightly, and wrongly makes nitride faster than silica in dilute HF, and Ge slower than Si in H₂O₂.", "A metal starts with at most four neighbours here, fewer than it has in many solids, and so may react far more easily than its film. Its levels include its uptake of water, which is taken to be fast, so they aren't like for like with a nonmetal's. It can take up only the case's own few waters, which it shares with any second metal, so it may still have too few."], "members": [{"member": "Si(OH)₃–OAl(OH)₂(H₂O)", "ωB97M-V": 53.3, "PBE0-D3(BJ)": 53.4, "r²SCAN-D4": 45.0, "LC-ωPBE-D3(BJ)": 56.6, "ωB97M-V in C-PCM": 56.2}, {"member": "Si(OH)₃–OAl(OH)₃⁻", "ωB97M-V": 109.5, "PBE0-D3(BJ)": 103.0, "r²SCAN-D4": 92.3, "LC-ωPBE-D3(BJ)": 107.1, "ωB97M-V in C-PCM": 107.8}, {"member": "Si(OH)₃–OGa(OH)₂(H₂O)", "ωB97M-V": 62.8, "PBE0-D3(BJ)": 58.3, "r²SCAN-D4": 48.5, "LC-ωPBE-D3(BJ)": 60.7, "ωB97M-V in C-PCM": 62.0}, {"member": "Si(OH)₃–OTi(OH)₃", "ωB97M-V": 52.4, "PBE0-D3(BJ)": 69.3, "r²SCAN-D4": 52.9, "LC-ωPBE-D3(BJ)": 59.0, "ωB97M-V in C-PCM": 54.0}, {"member": "Si(OH)₃–OZr(OH)₃", "ωB97M-V": 36.0, "PBE0-D3(BJ)": 47.7, "r²SCAN-D4": 27.0, "LC-ωPBE-D3(BJ)": 38.0, "ωB97M-V in C-PCM": 21.9}, {"member": "Si(OH)₃–OHf(OH)₃", "ωB97M-V": 22.8, "PBE0-D3(BJ)": 35.9, "r²SCAN-D4": 16.9, "LC-ωPBE-D3(BJ)": 24.8, "ωB97M-V in C-PCM": 1.2}, {"member": "Si(OH)₃–OSn(OH)₃", "ωB97M-V": 17.6, "PBE0-D3(BJ)": 32.1, "r²SCAN-D4": 10.4, "LC-ωPBE-D3(BJ)": 24.3, "ωB97M-V in C-PCM": 14.7}], "agreement": {"margin": 4.0, "all methods": {"on_each_member's_sign": {"agree": 6, "disagree": 0, "too_close_to_tell": 1}, "on_each_pair's_order": {"agree": 17, "disagree": 2, "too_close_to_tell": 2}}, "PBE0-D3(BJ) against ωB97M-V": {"on_each_member's_sign": {"agree": 7, "disagree": 0}, "on_each_pair's_order": {"agree": 18, "disagree": 1, "too_close_to_tell": 2}, "mean_difference": 6.47, "mean_absolute_difference_as_percent_of_the_mean_size": 19.0, "mean_absolute_difference_in_changes_between_members_as_percent_of_their_mean_size": 32.5}, "r²SCAN-D4 against ωB97M-V": {"on_each_member's_sign": {"agree": 7, "disagree": 0}, "on_each_pair's_order": {"agree": 18, "disagree": 1, "too_close_to_tell": 2}, "mean_difference": -8.77, "mean_absolute_difference_as_percent_of_the_mean_size": 17.6, "mean_absolute_difference_in_changes_between_members_as_percent_of_their_mean_size": 19.2}, "LC-ωPBE-D3(BJ) against ωB97M-V": {"on_each_member's_sign": {"agree": 7, "disagree": 0}, "on_each_pair's_order": {"agree": 18, "disagree": 0, "too_close_to_tell": 3}, "mean_difference": 2.3, "mean_absolute_difference_as_percent_of_the_mean_size": 7.1, "mean_absolute_difference_in_changes_between_members_as_percent_of_their_mean_size": 12.3}, "ωB97M-V in C-PCM against ωB97M-V": {"on_each_member's_sign": {"agree": 6, "disagree": 0, "too_close_to_tell": 1}, "on_each_pair's_order": {"agree": 19, "disagree": 1, "too_close_to_tell": 1}, "mean_difference": -5.23, "mean_absolute_difference_as_percent_of_the_mean_size": 12.9, "mean_absolute_difference_in_changes_between_members_as_percent_of_their_mean_size": 28.7}}}, {"quantity": "the free energy of the whole reaction with the neutral reagent, between separate molecules with no explicit water at 25 °C, in kJ/mol", "methods_and_checks": ["Each cluster is a free molecule, whose name gives the bond that breaks after a dash, or as atoms 1 and 2 of its SMILES, and one step's rate isn't a film's etch rate. The functionals' values are def2-TZVPD single points by PySCF 2.15.1, in SMD water unless another continuum is named, on B3LYP-D4's structures, which a learned potential proposed, and with B3LYP-D4's vibrations. Any CCSD(T) is Psi4 1.11's DLPNO, with MP2's correction to the basis limit and ωB97M-V's solvation. The separate reactants are the cluster alone, and the etchant with its waters, each at 1 mol/L but for water, which is pure.", "Against eight measured equilibria, ωB97M-V's net reactions are 28 kJ/mol (109%) too favourable for the four in which HF replaces a borate's OH, and 6 (47%) off on average for the rest."], "members": [{"member": "Si(OH)₃–OAl(OH)₂(H₂O)", "ωB97M-V": 16.0, "PBE0-D3(BJ)": 18.4, "r²SCAN-D4": 17.6, "LC-ωPBE-D3(BJ)": 17.9, "CCSD(T)": 17.4, "ωB97M-V in C-PCM": 22.9}, {"member": "Si(OH)₃–OAl(OH)₃⁻", "ωB97M-V": 23.9, "PBE0-D3(BJ)": 25.4, "r²SCAN-D4": 25.4, "LC-ωPBE-D3(BJ)": 24.9, "CCSD(T)": 24.9, "ωB97M-V in C-PCM": 31.6}, {"member": "Si(OH)₃–OGa(OH)₂(H₂O)", "ωB97M-V": 10.3, "PBE0-D3(BJ)": 12.4, "r²SCAN-D4": 11.9, "LC-ωPBE-D3(BJ)": 12.1, "CCSD(T)": 10.4, "ωB97M-V in C-PCM": 16.5}, {"member": "Si(OH)₃–OTi(OH)₃", "ωB97M-V": 3.1, "PBE0-D3(BJ)": 5.1, "r²SCAN-D4": 3.7, "LC-ωPBE-D3(BJ)": 4.8, "CCSD(T)": 8.7, "ωB97M-V in C-PCM": 2.5}, {"member": "Si(OH)₃–OZr(OH)₃", "ωB97M-V": 12.7, "PBE0-D3(BJ)": 13.3, "r²SCAN-D4": 11.0, "LC-ωPBE-D3(BJ)": 14.9, "CCSD(T)": 15.8, "ωB97M-V in C-PCM": 12.4}, {"member": "Si(OH)₃–OHf(OH)₃", "ωB97M-V": 15.2, "PBE0-D3(BJ)": 15.4, "r²SCAN-D4": 13.2, "LC-ωPBE-D3(BJ)": 17.0, "CCSD(T)": 17.6, "ωB97M-V in C-PCM": 15.5}, {"member": "Si(OH)₃–OSn(OH)₃", "ωB97M-V": -6.4, "PBE0-D3(BJ)": -5.8, "r²SCAN-D4": -7.1, "LC-ωPBE-D3(BJ)": -4.6, "CCSD(T)": -5.3, "ωB97M-V in C-PCM": -5.3}], "agreement": {"margin": 4.0, "all methods": {"on_each_member's_sign": {"agree": 6, "disagree": 0, "too_close_to_tell": 1}, "on_each_pair's_order": {"agree": 15, "disagree": 1, "too_close_to_tell": 5}}, "PBE0-D3(BJ) against ωB97M-V": {"on_each_member's_sign": {"agree": 6, "disagree": 0, "too_close_to_tell": 1}, "on_each_pair's_order": {"agree": 16, "disagree": 0, "too_close_to_tell": 5}, "mean_difference": 1.34, "mean_absolute_difference_as_percent_of_the_mean_size": 10.7, "mean_absolute_difference_in_changes_between_members_as_percent_of_their_mean_size": 9.0}, "r²SCAN-D4 against ωB97M-V": {"on_each_member's_sign": {"agree": 6, "disagree": 0, "too_close_to_tell": 1}, "on_each_pair's_order": {"agree": 16, "disagree": 0, "too_close_to_tell": 5}, "mean_difference": 0.129, "mean_absolute_difference_as_percent_of_the_mean_size": 11.1, "mean_absolute_difference_in_changes_between_members_as_percent_of_their_mean_size": 16.1}, "LC-ωPBE-D3(BJ) against ωB97M-V": {"on_each_member's_sign": {"agree": 6, "disagree": 0, "too_close_to_tell": 1}, "on_each_pair's_order": {"agree": 17, "disagree": 0, "too_close_to_tell": 4}, "mean_difference": 1.74, "mean_absolute_difference_as_percent_of_the_mean_size": 13.9, "mean_absolute_difference_in_changes_between_members_as_percent_of_their_mean_size": 3.3}, "CCSD(T) against ωB97M-V": {"on_each_member's_sign": {"agree": 6, "disagree": 0, "too_close_to_tell": 1}, "on_each_pair's_order": {"agree": 16, "disagree": 0, "too_close_to_tell": 5}, "mean_difference": 2.1, "mean_absolute_difference_as_percent_of_the_mean_size": 16.8, "mean_absolute_difference_in_changes_between_members_as_percent_of_their_mean_size": 18.1}, "ωB97M-V in C-PCM against ωB97M-V": {"on_each_member's_sign": {"agree": 6, "disagree": 0, "too_close_to_tell": 1}, "on_each_pair's_order": {"agree": 16, "disagree": 0, "too_close_to_tell": 5}, "mean_difference": 3.04, "mean_absolute_difference_as_percent_of_the_mean_size": 26.4, "mean_absolute_difference_in_changes_between_members_as_percent_of_their_mean_size": 37.2}}}]}